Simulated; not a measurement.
{"formula": "AgZnIrF6", "space_group": "P-31c", "property": "electronic permittivity and Born charges", "method": {"name": "HSE06 perturbation theory, with the ions held, on the structure from r²SCAN", "program": "dft", "known_error": "In our tests of HSE06 on 19 crystals without moments, the electronic permittivity was typically 2% from the measured one, and at worst 35% too low."}, "notes": ["The indices and the reflectance, at normal incidence, hold well below the gap and above the vibrations, and the polarisability is by Clausius and Mossotti's relation. A single permittivity is a mean over directions, and the single index and the reflectance follow from the mean electronic permittivity. The principal indices are listed lowest first, and the birefringence is their spread.", "Tensors have x along a and y in the plane of a and b, and a Born tensor is that of the atom at its site's listed position, with a row for each direction of the field.", "The structure's stability wasn't tested in HSE06.", "The values leave out spin–orbit coupling.", "The remaining notes are on the crystal's structure and ground state.", "r²SCAN puts Cu's and Ag's filled d levels too high, so such a compound's gap is typically 1 to 2 eV too narrow, and can close.", "With spin–orbit coupling a gap in r²SCAN is usually too narrow, so it needn't be nearer the real one than the gap without."], "values": {"electronic_permittivity": 2.53, "refractive_index": 1.59, "principal_refractive_indices": [1.541, 1.613, 1.613], "birefringence": 0.072, "reflectance_below_the_gap": 0.052, "electronic_polarisability_Å3_per_formula_unit": 10.4, "electronic_permittivity_tensor": [[2.6, 0, 0], [0, 2.6, 0], [0, 0, 2.37]], "born_charges_e": [{"site": "Ag", "mean": 1.43, "tensor": [[1.33, -0.06, 0], [0.06, 1.33, 0], [0, 0, 1.62]]}, {"site": "Zn", "mean": 2.26, "tensor": [[2.6, 0, 0], [0, 2.6, 0], [0, 0, 1.57]]}, {"site": "Ir", "mean": 2.59, "tensor": [[2.91, 0, 0], [0, 2.91, 0], [0, 0, 1.93]]}, {"site": "F", "mean": -1.04, "tensor": [[-1.09, -0.35, -0.02], [-0.41, -1.2, -0.48], [-0.04, -0.5, -0.85]]}]}, "structure": {"cell": {"a": 5.398, "c": 10.194}, "sites": [["Ag", "2b", 0, 0, 0], ["Zn", "2c", "1/3", "2/3", 0.25], ["Ir", "2d", "2/3", "1/3", 0.25], ["F", "12i", 0.0036, 0.359, 0.6471]], "relaxed_in": "r²SCAN", "starting_structure": "a calculated one from the Alexandria database"}, "ground_state": {"method": "r²SCAN", "program": "dft", "energy_above_hull_meV_per_atom": 48, "magnetic_order": "none"}, "run_times": {"this_property": ["HSE06 single point (18 atoms, 32 k-points): 22 s on 16 vCPUs (Intel Xeon).", "HSE06 DFPT permittivity and Born charges with their ground state (18 atoms, 32 k-points, further k-points of its own for the field's response): 1.8 min on 32 vCPUs (Intel Xeon).", "Together these used 62 vCPU-minutes."]}}